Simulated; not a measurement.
{"material": "P-62m TaN(10-10) on P-31m Ta₂N(0001)", "family": "joints between two conductors", "design": {"substrate": "Ta2N", "film": "TaN", "fit": 1}, "method": "One abrupt interface between two stoichiometric slabs in vacuum, at 0 K, with the film strained to the substrate. Indices are on the axes of each space group's standard setting. Each crystal was relaxed beforehand in r²SCAN+rVV10 in VASP. The learned potential PET-MAD ranked its faces and endings, and with D3 chose the arrangement, and but for magnetic metals and some other magnets set the film's thinning and inner displacements and each slab's far face, which DFT holds as they are. r²SCAN+rVV10 in our DFT code (PAW, 480 eV, dipole correction) relaxed up to 6 Å on each side of the interface, and the same atoms of each slab alone, for up to three pairs of endings. The values are those of the pair with the highest work of separation less the cost of its two cuts, which is the potential's less what the bare slabs gain in DFT.", "check_against_measurements": {"summary": "The works were compared with published values for 30 pairs. The 6 pairs of solid elements, whose values rest on estimated surface energies, were 0.27 J/m² off (root mean square), but the 24 of a metal on a carbide, nitride or boride, mostly measured as liquid drops and then raised by 28% (the median by which the solid metals' calculated surface energies exceed their liquids' measured surface tensions), were 1.3 J/m² too high on average, and their differences hardly beat predicting none (1.15 against 1.26 J/m²). The work functions of 41 faces, nearly all of elements, were 0.31 eV off, and 0.11 eV too low on average. Works between other compounds, and the distance, are unchecked. About a fifth of the library was added after this comparison: most of its magnets, ordered alloys and semimetals, every crystal of over 24 atoms, and those with Pr, Nd or a noble gas.", "properties": {"work of separation": {"bar": "missed, with an error in a change of 1.18 J/m², against a bar of 0.45 and 1.44 for predicting no change", "least_change_taken_as_resolved": "1.45 J/m²"}, "contact potential": {"bar": "missed, with an error in a change of 0.41 eV, against a bar of 0.30 and 0.82 for predicting no change", "least_change_taken_as_resolved": "0.45 eV"}}}, "warnings": ["Nothing tests how far the two crystals would react in time, or whether this interface could be grown. Other faces, endings or oxygen contents can give very different values."], "substrate": {"formula": "Ta2N", "space_group": "P-31m", "lattice_lengths_A": [5.279, 5.279, 4.923], "face": "(0001)", "cells_in_the_ending": 1, "outer_planes_before_relaxing": "Ta₃, N at 1.2 Å, Ta₃ at 2.4 Å", "on_the_relaxed_bare_face": "each element's outermost atom lies at a depth of 0.0 Å for Ta and 1.1 Å for N", "bare_work_function_eV": 4.92}, "film": {"formula": "TaN", "space_group": "P-62m", "lattice_lengths_A": [5.193, 5.193, 2.905], "face": "(10-10)", "cells_in_the_ending": 1, "outer_planes_before_relaxing": "TaN, TaN at 1.8 Å", "on_the_relaxed_bare_face": "each element's outermost atom lies at a depth of 0.0 Å for N and 0.5 Å for Ta", "note": "The lattice lengths are the unstrained crystal's, and the bare levels the strained film's.", "bare_work_function_eV": 4.46}, "fit": "3 cells of TaN(10-10) on 2 of Ta₂N(0001), with [1-210] along [11-20], in 48.3 Å² and 108 atoms; the film is strained by +4.9% and +1.7% in the plane and −2.2% along its normal", "values": {"work_of_separation_J_per_m2": 5.63, "shortest_distance_across_A": 2.24, "contact_potential_eV": -0.46}, "standard_errors": {}, "definitions": {"work_of_separation_J_per_m2": "The energy to part the interface into two relaxed slabs, with the film still strained.", "shortest_distance_across_A": "The shortest distance between an atom of the substrate and one of the film.", "contact_potential_eV": "The film's work function less the substrate's, on the bare faces that join."}, "search": ["the learned potential PET-MAD, with D3's dispersion, relaxed 120 placings of 9 pairs of endings, and has a work of separation of 6.44 J/m² for this one", "Ta₂N ends, before relaxing and in one cell of its face, in Ta₃, N at 1.2 Å, Ta₃ at 2.4 Å", "TaN ends, before relaxing and in one cell of its face, in TaN, TaN at 1.8 Å"], "other_endings": ["in the same DFT with TaN ending in TaN, TaN at 1.4 Å, TaN at 3.0 Å, which ranks 0.61 J/m² behind: contact potential −0.60 eV and work of separation 4.99 J/m², with a bare work function of 4.32 eV for TaN and N–Ta nearest across (its joined cell's furthest atom, of Ta, moved 0.29 Å)", "in the same DFT with TaN ending in TaN, TaN at 1.6 Å, TaN at 2.9 Å, which ranks 1.07 J/m² behind: contact potential −1.22 eV and work of separation 4.84 J/m², with a bare work function of 3.70 eV for TaN and N–Ta nearest across (its joined cell's furthest atom, of N, moved 0.41 Å)"], "bonding": "shortest distance across 2.24 Å (N–Ta, the film's atom first); contacts within 1.17 times their covalent radii and 0.7 Å of both atoms' shortest: N–Ta 18.6 per nm² at 2.24–2.32 Å, Ta–Ta 12.4 per nm² at 2.74–2.79 Å", "structure": {"cell_A": [[5.279, 0.0, 0.0], [0.0, 9.144, 0.0], [0.0, 0.0, 40.32]], "symbols": "N N Ta Ta Ta N Ta Ta Ta N N Ta Ta Ta N Ta Ta Ta N N Ta Ta Ta N Ta Ta Ta N N Ta Ta Ta N Ta Ta Ta N N Ta Ta Ta N Ta Ta Ta N N Ta Ta Ta N Ta Ta Ta N Ta Ta N Ta N N Ta Ta N Ta N N Ta Ta N Ta N N Ta Ta N Ta N N Ta Ta N Ta N N Ta Ta N Ta N N Ta Ta N Ta N N Ta Ta N Ta N N Ta Ta N Ta N", "substrate_atoms": 54, "positions_from_the_learned_potential_A": [[2.64, 1.53, 6.6], [0.0, 3.05, 6.59], [4.44, 4.57, 7.54], [4.38, 1.56, 7.54], [1.74, 3.02, 7.54], [0.0, 0.0, 8.77], [0.88, 4.57, 9.96], [3.52, 3.04, 9.96], [0.88, 1.53, 9.96], [2.64, 1.53, 11.2], [5.28, 3.05, 11.2], [4.4, 4.57, 12.45], [4.4, 1.52, 12.45], [1.76, 3.05, 12.45], [0.0, 0.0, 13.66], [0.88, 4.57, 14.87], [3.5, 3.04, 14.87], [0.89, 1.51, 14.88], [2.64, 1.54, 16.14], [5.27, 3.04, 16.09], [4.31, 4.57, 17.28], [4.42, 1.52, 17.38], [1.68, 3.05, 17.41], [0.13, 0.0, 18.57], [1.06, 4.57, 20.13], [3.73, 3.06, 19.57], [0.95, 1.49, 20.05], [0.0, 6.1, 6.6], [2.64, 7.62, 6.59], [1.8, 0.0, 7.54], [1.74, 6.13, 7.54], [4.38, 7.59, 7.54], [2.64, 4.58, 8.77], [3.52, 9.14, 9.96], [0.88, 7.62, 9.96], [3.52, 6.1, 9.96], [0.0, 6.1, 11.2], [2.64, 7.62, 11.2], [1.76, 9.14, 12.45], [1.76, 6.1, 12.45], [4.4, 7.62, 12.45], [2.64, 4.57, 13.66], [3.52, 9.14, 14.88], [0.89, 7.63, 14.87], [3.51, 6.1, 14.87], [5.27, 6.11, 16.09], [2.64, 7.6, 16.14], [1.8, 9.14, 17.4], [1.68, 6.09, 17.4], [4.42, 7.62, 17.38], [2.56, 4.57, 18.58], [3.59, 9.14, 19.62], [0.95, 7.65, 20.05], [3.73, 6.08, 19.57], [0.05, 9.14, 33.73], [4.09, 1.52, 33.3], [1.14, 9.14, 32.04], [3.17, 9.14, 32.06], [3.72, 1.52, 30.53], [0.05, 9.14, 30.31], [2.68, 9.14, 29.32], [1.08, 1.52, 29.09], [3.74, 9.13, 27.61], [0.51, 0.01, 27.61], [1.07, 1.52, 26.12], [2.67, 9.14, 25.92], [0.06, 9.14, 24.86], [3.71, 1.52, 24.72], [1.02, 9.14, 23.05], [3.06, 9.14, 23.29], [3.67, 1.53, 21.91], [5.11, 9.14, 21.29], [0.05, 3.04, 33.73], [4.09, 4.57, 33.3], [1.14, 3.04, 32.04], [3.17, 3.04, 32.06], [3.72, 4.57, 30.53], [0.05, 3.04, 30.31], [2.68, 3.04, 29.32], [1.08, 4.57, 29.09], [3.74, 3.03, 27.61], [0.51, 3.06, 27.61], [1.08, 4.57, 26.12], [2.67, 3.04, 25.93], [0.07, 3.04, 24.86], [3.71, 4.57, 24.73], [1.03, 3.04, 23.03], [3.07, 3.05, 23.29], [3.68, 4.57, 21.91], [5.16, 3.04, 21.25], [0.05, 6.09, 33.73], [4.09, 7.62, 33.3], [1.14, 6.09, 32.04], [3.17, 6.09, 32.06], [3.72, 7.62, 30.53], [0.05, 6.09, 30.31], [2.68, 6.09, 29.32], [1.08, 7.62, 29.09], [3.74, 6.08, 27.61], [0.51, 6.1, 27.61], [1.08, 7.62, 26.12], [2.67, 6.09, 25.93], [0.07, 6.09, 24.86], [3.71, 7.61, 24.72], [1.03, 6.09, 23.03], [3.07, 6.08, 23.29], [3.67, 7.6, 21.91], [5.15, 6.1, 21.25]], "relaxed_positions_A": [[2.64, 1.53, 6.6], [0.0, 3.05, 6.59], [4.44, 4.57, 7.54], [4.38, 1.56, 7.54], [1.74, 3.02, 7.54], [0.0, 0.0, 8.77], [0.88, 4.57, 9.96], [3.52, 3.04, 9.96], [0.88, 1.53, 9.96], [2.64, 1.53, 11.2], [5.28, 3.05, 11.2], [4.4, 4.57, 12.45], [4.4, 1.52, 12.45], [1.76, 3.05, 12.45], [0.0, 0.0, 13.66], [0.87, 4.57, 14.86], [3.5, 3.04, 14.87], [0.88, 1.52, 14.87], [2.63, 1.53, 16.13], [5.28, 3.04, 16.1], [4.34, 4.57, 17.28], [4.41, 1.52, 17.36], [1.7, 3.04, 17.41], [0.1, -0.0, 18.57], [1.08, 4.57, 20.12], [3.73, 3.06, 19.57], [0.96, 1.49, 20.01], [0.0, 6.1, 6.6], [2.64, 7.62, 6.59], [1.8, 0.0, 7.54], [1.74, 6.13, 7.54], [4.38, 7.59, 7.54], [2.64, 4.58, 8.77], [3.52, 9.14, 9.96], [0.88, 7.62, 9.96], [3.52, 6.1, 9.96], [0.0, 6.1, 11.2], [2.64, 7.62, 11.2], [1.76, 9.14, 12.45], [1.76, 6.1, 12.45], [4.4, 7.62, 12.45], [2.64, 4.57, 13.66], [3.52, 9.14, 14.87], [0.88, 7.62, 14.87], [3.5, 6.11, 14.87], [5.28, 6.11, 16.1], [2.63, 7.61, 16.13], [1.77, 9.14, 17.38], [1.7, 6.11, 17.41], [4.41, 7.62, 17.36], [2.58, 4.57, 18.57], [3.57, 9.14, 19.63], [0.96, 7.65, 20.01], [3.73, 6.08, 19.57], [0.06, 9.14, 33.73], [4.1, 1.52, 33.3], [1.16, 9.14, 32.04], [3.18, 9.14, 32.06], [3.74, 1.52, 30.53], [0.06, 9.14, 30.31], [2.69, 9.14, 29.32], [1.1, 1.53, 29.09], [3.76, 9.13, 27.61], [0.52, 0.01, 27.61], [1.1, 1.53, 26.12], [2.69, 9.14, 25.91], [0.08, 9.14, 24.88], [3.73, 1.52, 24.73], [1.05, 9.14, 23.06], [3.1, 9.14, 23.29], [3.7, 1.53, 21.9], [5.16, 9.14, 21.31], [0.06, 3.05, 33.73], [4.1, 4.57, 33.3], [1.16, 3.04, 32.04], [3.18, 3.04, 32.06], [3.74, 4.57, 30.53], [0.06, 3.05, 30.31], [2.69, 3.04, 29.32], [1.1, 4.58, 29.09], [3.76, 3.04, 27.61], [0.52, 3.06, 27.61], [1.1, 4.57, 26.11], [2.69, 3.05, 25.91], [0.08, 3.05, 24.88], [3.73, 4.57, 24.72], [1.05, 3.04, 23.05], [3.1, 3.05, 23.28], [3.7, 4.57, 21.9], [5.19, 3.04, 21.28], [0.06, 6.09, 33.73], [4.1, 7.62, 33.3], [1.16, 6.09, 32.04], [3.18, 6.09, 32.06], [3.74, 7.62, 30.53], [0.06, 6.09, 30.31], [2.69, 6.09, 29.32], [1.1, 7.62, 29.09], [3.76, 6.08, 27.61], [0.52, 6.11, 27.61], [1.1, 7.62, 26.12], [2.69, 6.09, 25.91], [0.08, 6.09, 24.88], [3.73, 7.62, 24.73], [1.05, 6.1, 23.05], [3.1, 6.09, 23.28], [3.7, 7.62, 21.9], [5.19, 6.1, 21.28]], "largest_force_eV_per_A": 0.04}, "run_times": ["structure search with the learned potential PET-MAD and D3 (108 atoms): 308 s on 16 vCPUs (AMD EPYC).", "r²SCAN+rVV10 relaxation of a slab in our DFT code, 8 runs (54 to 108 atoms): 108 to 707 s each on 16 vCPUs (AMD EPYC, Intel Xeon).", "r²SCAN+rVV10 single point of a slab in our DFT code, 7 runs (54 to 108 atoms): 32 to 298 s each on 16 vCPUs (AMD EPYC, Intel Xeon)."]}